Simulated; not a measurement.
{"formula": "Ba3Bi2(PO4)4", "space_group": "C2/c", "property": "point defect", "of": {"defect": "Bi on Ba's site", "site": ["Ba", "4e", 0, 0.0548, 0.25]}, "method": {"name": "HSE06 supercell at one k-point, with the atoms held where r²SCAN left them after a search in PBEsol, and corrected for its size", "program": "VASP 6.6.1, with our DFT code for the band gap and the permittivities, and pydefect 0.10.1 for the correction"}, "notes": ["Only the nearest neighbours are listed, so longer bonds may be left out.", "In such a compound of Bi, HSE06's gap may be too wide as well as too narrow, and the levels' depths err with it.", "The remaining notes are on the crystal's structure and ground state.", "With spin–orbit coupling a gap in r²SCAN is usually too narrow, so it needn't be nearer the real one than the gap without."], "caution": "The crystal's structure or ground state is in some doubt; see the notes after the results.", "values": {"host_band_gap_eV": 5.54, "stable_charges": [1, -1], "transition_levels": [{"charges": "+1/-1", "above_valence_band_eV": 4.08, "below_conduction_band_eV": 1.45}]}, "structure": {"cell": {"a": 20.474, "b": 8.804, "c": 8.739, "beta": 109.99}, "sites": [["Ba", "4e", 0, 0.0548, 0.25], ["Ba", "8f", 0.2166, 0.0622, 0.7744], ["Bi", "8f", 0.0812, 0.4418, 0.6843], ["P", "8f", 0.1112, 0.2127, 0.9876], ["P", "8f", 0.1447, 0.3061, 0.4508], ["O", "8f", 0.0651, 0.319, 0.4031], ["O", "8f", 0.0737, 0.0889, 0.0467], ["O", "8f", 0.0795, 0.3736, -0.0034], ["O", "8f", 0.0949, 0.1934, 0.7987], ["O", "8f", 0.1695, 0.4263, 0.3517], ["O", "8f", 0.1733, 0.358, 0.6347], ["O", "8f", 0.1708, 0.1485, 0.4386], ["O", "8f", 0.1896, 0.2079, 0.0731]], "relaxed_in": "r²SCAN", "starting_structure": "a measured one from the Crystallography Open Database"}, "ground_state": {"method": "r²SCAN", "program": "our DFT code", "energy_above_hull_meV_per_atom": 0, "magnetic_order": "none"}, "notes_on_the_results": {"notes": ["Charges from +3 to −1 were calculated, in a supercell of 100 atoms whose images lie 11.1 Å apart. There, at one mean-value k-point, away from Γ, VASP relaxed 19 defect structures with PBEsol, and then, with r²SCAN, the best at each charge that the defect held. A relaxation stops, often at its first step in the second functional, once it is predicted to gain under 4 meV more in the first or 8 meV in the second, and that gain is counted. One that runs out of steps may have up to 50 meV left. The size correction (after Kumagai and Oba) uses a static permittivity of 9 to 26 by axis. Of two sites it is on the one that is lowest at a charge of +3, by 0.39 eV in PBEsol. Its other charges were started only there, and on another site its levels may differ.", "VASP then ran HSE06 on three of the defect's structures and on the perfect cell, with the atoms held. Those are the states that were stable in r²SCAN or might become so, and the hybrid hasn't tested any other charge. The valence-band top is the perfect cell's highest level, moved by r²SCAN's step from its k-point to the true top, and the gap of 5.5 eV is HSE06's by our DFT code. These values leave out spin–orbit coupling, which narrows the ground state's gap by 0.78 eV.", "As the Fermi level rises through the gap, the defect's charge goes from +1 to −1. (+1/−1) lies 4.08 eV above the valence-band top and 1.45 eV below the conduction-band bottom. It takes more than one electron at once (negative U), and there the charge 0 lies 0.28 eV higher.", "Counting from the valence-band top, the study from r²SCAN's energies, in the same gap, has (+1/0) at 3.83 eV; (0/−1) unsettled at 4.43 eV. That study's energy at a charge of 0 isn't plain r²SCAN's, whose self-interaction tends to spread a carrier. The trapped electron's energy is taken from its orbital, as calculated in the same structure without that carrier.", "At a charge of +1, it has 8 O at 2.35 to 3.02 Å, where Ba had 8 O at 2.71 to 2.86 Å. At a charge of −1, it has 7 O at 2.30 to 2.93 Å, where Ba had 8 O at 2.71 to 2.86 Å (of which 1 O is now 3.08 Å away), and lies 0.3 Å off the site.", "With self-interaction taken out, the study in r²SCAN traps an electron 1.70 eV from the conduction-band bottom, at a charge of 0. Methods can differ by half an eV or more on such a carrier, even on one structure.", "The remaining notes are on the crystal's structure and ground state.", "The ground state's band edges weren't searched for again with spin–orbit coupling, so its gap with that may be too wide.", "Without spin–orbit coupling, a wide gap in r²SCAN of an oxide of Bi is typically within about 10% of the measured edge of absorption."], "on_the_method": {"known_error": "This sort of defect wasn't checked systematically, but donors' levels deeper than 0.1 eV were 0.3 eV from measured ones on average, and anion vacancies' 0.5 eV."}}, "run_times": {"this_property": ["Our DFT code, r²SCAN single point (50 atoms, 16 k-points): 9 s on 16 vCPUs (AMD EPYC).", "Our DFT code, HSE06 single point with band energies (50 atoms, 9 k-points, bands at 2 k-points): 3.1 min on 16 vCPUs (AMD EPYC).", "Our DFT code, r²SCAN single point with band energies (50 atoms, 32 k-points, bands at 4 k-points): 10 s on 16 vCPUs (AMD EPYC).", "Our DFT code, r²SCAN DFPT Γ-point phonons, permittivity and Born charges with their ground state (50 atoms, 16 k-points, further k-points of its own for the field's response): 2.1 min on 16 vCPUs (AMD EPYC).", "pydefect, finite-size charge corrections, 31 runs: 2 to 5 s each on 4 vCPUs, summing to 77 s.", "Its runs, timed or not, include those on the perfect crystal, and the semilocal search for the defect's structures."]}}